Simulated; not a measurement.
{"material": "amorphous Si₀.₆Lu₀.₄O₁.₈ on 4H-SiC", "family": "amorphous insulators on GaN and silicon carbide", "design": {"channel": "4H-SiC", "host": "Si", "guest": "Lu", "share": 0.4, "nitrogen": 0}, "what": "one cell of amorphous Si₀.₆Lu₀.₄O₁.₈", "formula": "Lu16O72Si24", "method": "Quenched from the melt with the learned potential PET-MAD, which also gave the vibrations, and relaxed with its cell in r²SCAN (our DFT code). The gap with vibrations is from one snapshot, so its difference from the gap at rest is noisy. A gap is at Γ. It passes over one filled level for every 20 anions, and up to as many empty ones that are spread over fewer than ten atoms. The optical permittivity is from r²SCAN in VASP.", "check_against_measurements": {"summary": "Barriers for holes were compared with 18 photoemission values from three groups, mostly of simple oxides on GaN. A change of insulator within one group's values was 0.63 eV off, against 1.03 eV for predicting no change, but among the metal oxides alone it was hardly better than predicting no change. Barriers for electrons failed the same check (1.6 eV off, no better than no change), and oxynitrides, the interface's own dipole and the other properties are unchecked.", "properties": {"barrier for holes": {"bar": "missed, with an error in a change of 0.63 eV, where 0.5 was allowed and predicting no change gives 1.03", "least_change_taken_as_resolved": "0.65 eV"}}, "failed": {"barrier for electrons": "an error in a change of 1.63 eV, against a bar of 0.50 and 1.60 for predicting no change"}}, "caveats": ["The hybrid's gaps of these glasses can miss those of real films by about 2 eV either way. Silica's is 9.9 eV against a measured 8.9 (Afanas'ev and Stesmans, 2000), and MgO's barriers on GaN are 2.3 eV for holes and 0.1 for electrons, against a measured 1.2 and 2.8 (Supardan and colleagues, 2019)."], "caution": "Some of these results are doubtful; see the notes after them.", "quench_ps": 13.8, "partly_crystallised": false, "density_g_cm3": 4.955, "optical_permittivity_zz": 2.708, "gap_ev": {"r2scan": 5.19, "hse06": 6.37, "dielectric_dependent_pbe0": 8.32, "dielectric_dependent_pbe0_with_vibrations": 7.946}, "cations": {"Lu": {"anions_around": 6.438, "median_bond_angstrom": 2.272}, "Si": {"anions_around": 4.0, "median_bond_angstrom": 1.625}}, "largest_force_left_ev_angstrom": 0.034, "structure_from_learned_potential": {"lattice_angstrom": [[11.663, 0.0, 0.0], [0.0, 11.663, 0.0], [0.0, 0.0, 11.663]], "sites_fractional": [["Si", 0.8942, 0.4403, 0.5776], ["Lu", 0.7262, 0.1871, 0.3021], ["O", 0.7963, 0.6182, 0.1408], ["Si", 0.5777, 0.6937, 0.3568], ["O", 0.3721, 0.3945, 0.2899], ["O", 0.3159, 0.807, 0.5059], ["Si", 0.2442, 0.3568, 0.8182], ["Si", 0.6882, 0.844, 0.5274], ["Si", 0.7647, 0.2843, 0.0464], ["O", 0.4673, 0.6662, 0.8396], ["Si", 0.2393, 0.8206, 0.1585], ["O", 0.5183, 0.5209, 0.658], ["O", 0.4105, 0.0079, 0.2822], ["O", 0.6963, 0.9834, 0.5344], ["O", 0.3054, 0.57, 0.6332], ["O", 0.1169, 0.8024, 0.0984], ["O", 0.008, 0.4587, 0.0703], ["O", 0.9788, 0.3169, 0.9001], ["O", 0.3993, 0.2009, 0.4035], ["Si", 0.4413, 0.3322, 0.3907], ["O", 0.9369, 0.8276, 0.7284], ["O", 0.9159, 0.3792, 0.4555], ["O", 0.0914, 0.8265, 0.8813], ["Si", 0.3953, 0.4627, 0.6365], ["O", 0.6935, 0.1453, 0.673], ["Si", 0.2184, 0.7561, 0.4206], ["O", 0.1221, 0.004, 0.4594], ["O", 0.3226, 0.7176, 0.1163], ["O", 0.8899, 0.0517, 0.633], ["O", 0.0115, 0.6236, 0.2234], ["O", 0.8822, 0.9196, 0.4068], ["Si", 0.9939, 0.412, 0.7958], ["Si", 0.0329, 0.9095, 0.7899], ["Lu", 0.6315, 0.4902, 0.1441], ["O", 0.4493, 0.0125, 0.5118], ["O", 0.2084, 0.5073, 0.1662], ["Si", 0.0721, 0.5028, 0.1883], ["Si", 0.0406, 0.3395, 0.4027], ["O", 0.9285, 0.3544, 0.6849], ["Lu", 0.4343, 0.7143, 0.641], ["Lu", 0.8117, 0.5752, 0.957], ["Si", 0.5965, 0.6777, 0.8904], ["O", 0.7985, 0.7705, 0.558], ["O", 0.1233, 0.2572, 0.0659], ["O", 0.8892, 0.8216, 0.202], ["O", 0.2782, 0.9493, 0.124], ["Lu", 0.3599, 0.5888, 0.2495], ["O", 0.5953, 0.9867, 0.0631], ["O", 0.5113, 0.6492, 0.4707], ["Si", 0.4628, 0.0789, 0.3942], ["Lu", 0.3046, 0.346, 0.1143], ["O", 0.7131, 0.6584, 0.8123], ["O", 0.679, 0.2954, 0.1583], ["O", 0.2076, 0.2268, 0.832], ["Lu", 0.8517, 0.6653, 0.6919], ["Lu", 0.5574, 0.0141, 0.6755], ["O", 0.6379, 0.572, 0.3201], ["Lu", 0.8199, 0.1029, 0.8137], ["Si", 0.0882, 0.7337, 0.9807], ["O", 0.4898, 0.9632, 0.8587], ["Lu", 0.5964, 0.929, 0.2283], ["O", 0.7467, 0.1944, 0.947], ["O", 0.7576, 0.4161, 0.0055], ["O", 0.2216, 0.8194, 0.2968], ["O", 0.9921, 0.0266, 0.8603], ["O", 0.6512, 0.8112, 0.393], ["O", 0.9524, 0.6984, 0.0157], ["O", 0.2456, 0.6206, 0.3934], ["O", 0.1307, 0.4301, 0.7706], ["O", 0.2085, 0.1052, 0.2765], ["Si", 0.9102, 0.6941, 0.1554], ["Lu", 0.1437, 0.1107, 0.9409], ["O", 0.1161, 0.946, 0.685], ["O", 0.4405, 0.4967, 0.1077], ["O", 0.4169, 0.4038, 0.51], ["O", 0.295, 0.4143, 0.9362], ["O", 0.1389, 0.3889, 0.4835], ["Si", 0.3572, 0.9666, 0.8114], ["O", 0.1715, 0.6323, 0.9484], ["Lu", 0.345, 0.5947, 0.9698], ["Lu", 0.9823, 0.8961, 0.5495], ["O", 0.5838, 0.8276, 0.6211], ["Lu", 0.2703, 0.9688, 0.5838], ["O", 0.3459, 0.3687, 0.7232], ["Lu", 0.6108, 0.486, 0.4985], ["O", 0.7734, 0.0138, 0.2338], ["O", 0.8951, 0.2608, 0.102], ["O", 0.0993, 0.7496, 0.493], ["O", 0.0457, 0.4018, 0.2781], ["Si", 0.777, 0.0978, 0.5682], ["O", 0.5906, 0.0812, 0.3421], ["O", 0.613, 0.8, 0.9534], ["Si", 0.8879, 0.9431, 0.2738], ["O", 0.581, 0.3386, 0.3833], ["O", 0.7673, 0.4944, 0.588], ["O", 0.3481, 0.1683, 0.1161], ["O", 0.9289, 0.532, 0.8224], ["Si", 0.092, 0.0791, 0.3462], ["O", 0.263, 0.9901, 0.904], ["O", 0.3432, 0.8544, 0.7279], ["Lu", 0.1491, 0.556, 0.5408], ["O", 0.9743, 0.5551, 0.5947], ["O", 0.5043, 0.7434, 0.2521], ["Si", 0.312, 0.0632, 0.1949], ["O", 0.6192, 0.5864, 0.9912], ["O", 0.0384, 0.2029, 0.3817], ["O", 0.3744, 0.0643, 0.7117], ["Si", 0.0043, 0.3221, 0.0401], ["O", 0.6986, 0.9755, 0.8409], ["O", 0.0052, 0.0186, 0.253], ["Si", 0.6049, 0.9369, 0.9364], ["O", 0.7903, 0.1825, 0.464]]}, "structure_after_r2scan": {"lattice_angstrom": [[11.683, 0.571, 0.185], [0.571, 11.337, -0.128], [0.185, -0.128, 11.737]], "sites_fractional": [["Si", 0.9007, 0.4689, 0.6014], ["Lu", 0.6583, 0.1879, 0.3015], ["O", 0.7815, 0.7087, 0.1352], ["Si", 0.6069, 0.6481, 0.3672], ["O", 0.3426, 0.3802, 0.2862], ["O", 0.3241, 0.7957, 0.5082], ["Si", 0.2514, 0.3477, 0.8184], ["Si", 0.694, 0.8397, 0.5107], ["Si", 0.7657, 0.2822, 0.0436], ["O", 0.4848, 0.6296, 0.8213], ["Si", 0.2396, 0.8149, 0.1576], ["O", 0.5469, 0.4183, 0.6252], ["O", 0.3887, 0.9852, 0.2867], ["O", 0.6861, 0.9871, 0.5169], ["O", 0.3401, 0.5513, 0.6382], ["O", 0.12, 0.7965, 0.0974], ["O", 0.9776, 0.4736, 0.0914], ["O", 0.9897, 0.3398, 0.9086], ["O", 0.4631, 0.1858, 0.3615], ["Si", 0.4284, 0.3298, 0.3797], ["O", 0.924, 0.8603, 0.7329], ["O", 0.8938, 0.4005, 0.4784], ["O", 0.0873, 0.8228, 0.876], ["Si", 0.4116, 0.4181, 0.6266], ["O", 0.6637, 0.141, 0.6748], ["Si", 0.2279, 0.7422, 0.4298], ["O", 0.1293, 0.009, 0.4556], ["O", 0.3345, 0.7133, 0.1065], ["O", 0.8695, 0.0726, 0.6121], ["O", 0.9884, 0.6482, 0.2349], ["O", 0.8946, 0.9472, 0.3941], ["Si", 0.004, 0.4303, 0.8039], ["Si", 0.0337, 0.9165, 0.7883], ["Lu", 0.6063, 0.484, 0.1597], ["O", 0.4448, 0.0101, 0.5035], ["O", 0.1837, 0.5111, 0.1709], ["Si", 0.0497, 0.5156, 0.2028], ["Si", 0.0205, 0.3556, 0.4163], ["O", 0.9435, 0.3718, 0.6957], ["Lu", 0.452, 0.6997, 0.6372], ["Lu", 0.8092, 0.5861, 0.9798], ["Si", 0.5848, 0.6784, 0.8975], ["O", 0.8195, 0.7883, 0.5478], ["O", 0.1209, 0.2694, 0.0752], ["O", 0.9006, 0.8716, 0.182], ["O", 0.2494, 0.954, 0.1371], ["Lu", 0.34, 0.5791, 0.2473], ["O", 0.6289, 0.9718, 0.0502], ["O", 0.5598, 0.6145, 0.4925], ["Si", 0.4722, 0.0408, 0.3745], ["Lu", 0.2946, 0.3363, 0.1109], ["O", 0.715, 0.6747, 0.842], ["O", 0.6701, 0.2843, 0.1492], ["O", 0.2025, 0.2246, 0.8398], ["Lu", 0.8401, 0.695, 0.7063], ["Lu", 0.5415, 0.0088, 0.6683], ["O", 0.7019, 0.5398, 0.3275], ["Lu", 0.8023, 0.0819, 0.8004], ["Si", 0.0971, 0.7305, 0.9762], ["O", 0.4772, 0.0185, 0.8674], ["Lu", 0.6969, 0.8986, 0.1935], ["O", 0.7532, 0.1999, 0.9346], ["O", 0.7529, 0.4251, 0.0245], ["O", 0.2313, 0.7837, 0.295], ["O", 0.9879, 0.0406, 0.8571], ["O", 0.6592, 0.7825, 0.3836], ["O", 0.9629, 0.7034, 0.0156], ["O", 0.2607, 0.5995, 0.416], ["O", 0.1409, 0.4386, 0.7688], ["O", 0.2133, 0.1384, 0.2891], ["Si", 0.9152, 0.7325, 0.1486], ["Lu", 0.1288, 0.1162, 0.9464], ["O", 0.1157, 0.9396, 0.6796], ["O", 0.4299, 0.4726, 0.1059], ["O", 0.3746, 0.3591, 0.5057], ["O", 0.3007, 0.4019, 0.9346], ["O", 0.1178, 0.3953, 0.4953], ["Si", 0.3553, 0.9819, 0.8123], ["O", 0.189, 0.6257, 0.9391], ["Lu", 0.364, 0.5771, 0.9624], ["Lu", 0.9784, 0.9049, 0.5445], ["O", 0.5969, 0.8198, 0.61], ["Lu", 0.2693, 0.9706, 0.5804], ["O", 0.355, 0.3413, 0.7239], ["Lu", 0.6705, 0.4377, 0.4961], ["O", 0.7929, 0.0617, 0.2257], ["O", 0.8984, 0.2552, 0.0906], ["O", 0.1068, 0.7509, 0.5006], ["O", 0.0215, 0.4206, 0.2956], ["Si", 0.7454, 0.11, 0.5598], ["O", 0.598, 0.0116, 0.3145], ["O", 0.5404, 0.8137, 0.9299], ["Si", 0.9087, 0.9887, 0.2681], ["O", 0.5571, 0.3716, 0.3561], ["O", 0.7717, 0.5306, 0.6236], ["O", 0.352, 0.153, 0.1153], ["O", 0.9313, 0.5562, 0.8359], ["Si", 0.0994, 0.0982, 0.3526], ["O", 0.2525, 0.9823, 0.9018], ["O", 0.3819, 0.8617, 0.7296], ["Lu", 0.1644, 0.5482, 0.568], ["O", 0.9803, 0.5786, 0.6113], ["O", 0.5111, 0.643, 0.2704], ["Si", 0.3052, 0.0619, 0.2012], ["O", 0.6017, 0.6051, 0.0132], ["O", 0.0202, 0.2152, 0.3978], ["O", 0.3518, 0.0732, 0.7058], ["Si", 0.9972, 0.3352, 0.0472], ["O", 0.6842, 0.9531, 0.8238], ["O", 0.0297, 0.0422, 0.248], ["Si", 0.5882, 0.9422, 0.9251], ["O", 0.7264, 0.2135, 0.4671]]}, "notes_on_the_results": {"known_limit": "Against 12 measured cases on GaN and SiC, ten of this method's conduction edges were within about 0.8 eV, as often high as low. MgO's was about 3 eV too low, and that of an oxide of Al and Ti 1.5 eV too high. So a change in the barrier for electrons between insulators was no better than predicting none. "}, "run_times": ["r²SCAN and HSE06 on the channel's crystal in our DFT code (8 atoms): 8 s on 16 vCPUs (Intel Xeon).", "melt, quench and vibrations of the glass with PET-MAD, 6 runs (112 atoms): 2,171 to 2,714 s each on 4 vCPUs (AMD EPYC).", "r²SCAN relaxation of the glass in our DFT code, 6 runs (112 atoms): 118 to 541 s each on 16 vCPUs (AMD EPYC, Intel Xeon).", "levels of the glass in our DFT code, once with HSE06 and twice with dielectric-dependent PBE0, 6 runs (112 atoms): 405 to 1,145 s each on 16 vCPUs (AMD EPYC, Intel Xeon).", "melt and quench of the insulator on the channel with PET-MAD, 10 runs (278 atoms): 935 to 1,699 s each on 16 vCPUs (AMD EPYC, Intel Xeon).", "r²SCAN relaxation of the stack in our DFT code, 10 runs (374 atoms): 175 to 424 s each on 16 vCPUs (AMD EPYC, Intel Xeon)."]}